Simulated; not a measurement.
{"formula": "Hf2InC", "space_group": "P6_3/mmc", "property": "sound speeds, the Debye temperature, and rough estimates of the thermal conductivity", "method": {"name": "Christoffel's equation for sound, starting from the crystal as relaxed in revPBE", "program": "dft", "run_in": "revPBE", "by_quantity": ["Debye temperature, longitudinal speed of sound, transverse speed of sound: revPBE, from the elastic constants"], "in_general": "The elastic constants, from strained cells in the ground state's own method, give the speeds and the Debye temperature. Cahill's model gives the conductivity of a glass, and Slack's formula a rough one for the crystal, with no scattering calculated and the anharmonicity guessed from Poisson's ratio. In our test on 51 measured crystals, with r²SCAN's elastic constants, Slack's was typically off by a factor of 2.6, either way. The ground state's own program gives the stresses. Our own scripts fit the elastic constants to them, and apply the published formulas."}, "structure": {"cell": {"a": 3.343, "c": 14.97}, "sites": [["Hf", "4f", "1/3", "2/3", 0.5818], ["In", "2c", "1/3", "2/3", 0.25], ["C", "2a", 0, 0, 0]], "relaxed_in": "revPBE", "starting_structure": "a calculated one from the Materials Project"}, "values": {"longitudinal_sound_speed_of_a_polycrystal_in_km/s": 4.7, "shear_sound_speed_of_a_polycrystal_in_km/s": 2.86, "Debye_mean_of_the_sound_speeds_in_km/s": 3.15, "highest_sound_speed_in_any_direction_in_km/s": 4.9, "lowest_sound_speed_in_any_direction_in_km/s": 2.67, "acoustic_impedance_of_a_polycrystal_in_MRayl": 52.1, "Debye_temperature_from_the_elastic_constants_in_K": 357, "least_lattice_thermal_conductivity_at_300_K_by_Cahill's_model_in_W/(m_K)": 0.77, "lattice_thermal_conductivity_at_300_K_by_Slack's_formula_in_W/(m_K)": null}, "notes_on_the_results": {"notes": ["Sound, from the elastic constants by the DFT code's revPBE: in a polycrystal 4.70 km/s lengthwise and 2.86 in shear, from a bulk modulus of 124 GPa, a shear modulus of 90.5 GPa and a density of 11.09 g/cm³. Its acoustic impedance is 52.1 MRayl.", "The three waves' speeds in km/s are 4.90, 3.04 and 2.67 along a; 4.57, 2.67 and 2.67 along c. Over all directions they range from 2.67 to 4.90.", "Debye temperature: 357 K, from a mean speed of 3.15 km/s, which is over the single crystal's directions and weights the slowest waves most.", "Cahill's model gives 0.77 W/(m K) at 300 K for the conductivity that its lattice would have as a glass, which is roughly the least that it could have.", "In revPBE it is a metal, whose electrons carry and scatter heat, so Slack's estimate is left out."]}, "run_times": {"this_calculation": ["revPBE relaxation in a fixed cell for the elastic constants, 4 runs (8 atoms, 2,000 k-points): from 10 s (3 steps) to 82 s (5 steps) on 16 vCPUs (AMD EPYC), summing to 2.5 min."]}}